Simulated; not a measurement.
{"formula": "FeCoPd2", "space_group": "Cm", "property": "plasma frequency and Fermi velocity", "method": {"name": "r²SCAN", "program": "The DFT code and BoltzTraP2 26.3.1", "known_error": "In our tests on 28 metals, its plasma frequencies missed the measured ones by 13% in the median and were mostly too high, most of all in the magnets Fe and FeSn, at 1.7 and 2.6 times the measured."}, "notes": ["BoltzTraP2 interpolated the bands from 1171 irreducible k-points. The sums over the Fermi surface are at 300 K, without spin–orbit coupling. The plasma frequency is Drude's, unscreened. All electrons are taken to have one mean free path λ, which isn't calculated. Correlations that make electrons heavier are left out.", "These are the figures of the magnetic order that is given, and can change much with that order.", "The remaining notes are on the crystal's structure and ground state.", "r²SCAN puts the magnetic metals Cr, Fe and Co too low in energy beside many of their compounds, so one that has been made can seem unstable, most of all where that element is among its competing phases.", "r²SCAN can give a metal moments that are too large, or that the real one lacks, and can choose the wrong order."], "structure": {"cell": {"a": 9.109, "b": 2.761, "c": 4.5, "beta": 108.5}, "sites": [["Fe", "2a", 0, 0, 0], ["Co", "2a", 0.2876, 0, 0.7162], ["Pd", "2a", 0.532, 0, 0.523], ["Pd", "2a", 0.7549, 0, 0.1961]], "relaxed_in": "r²SCAN", "starting_structure": "a calculated one from the Alexandria database"}, "values": {"plasma_frequency_eV": 5.91, "rms_fermi_velocity_1e5_m_per_s": 6.03, "resistivity_times_mean_free_path_1e-16_ohm_m2": 11.0, "lowest_plasma_frequency_eV": 5.44, "highest_plasma_frequency_eV": 6.42, "resistivity_times_mean_free_path_along_best_axis_1e-16_ohm_m2": 8.19, "resistivity_times_mean_free_path_along_worst_axis_1e-16_ohm_m2": 14.7, "spin_polarisation_of_current_percent": 69}, "ground_state": {"method": "r²SCAN", "program": "dft", "energy_above_hull_meV_per_atom": 81, "magnetic_order": "ferromagnetic"}, "notes_on_the_results": {"notes": ["The plasma frequency is 6.42 eV along b, 5.81 at 11° from c and 5.44 at 11° from the normal to the bc plane, with a root mean square of 5.91.", "The resistivity times λ is 8.19 × 10⁻¹⁶ Ω m² along b, 12.0 at 4° from c and 14.7 at 4° from the normal to the bc plane, with a harmonic mean of 11.0.", "The mean plasma frequency is 5.43 eV for the majority spin and 2.32 eV for the minority spin, which add in squares. In these sums the two spins have 0.12 and 0.37 states per eV and atom, with root-mean-square velocities of 11.0 and 2.74 × 10⁵ m/s. With one relaxation time, the current's spin polarisation is 69%, in favour of the majority spin."]}, "run_times": {"this_property": ["r²SCAN single point with band energies, 4 runs (4 atoms, 4,500 k-points, spin-polarised): from 26 s (bands at 384 k-points) to 94 s (bands at 585 k-points) on 16 vCPUs, summing to 3.5 min.", "BoltzTraP2, band interpolation and Boltzmann transport, 2 runs (4 atoms, 10 bands): 15 s (384 irreducible k-points) and 18 s (1,171 irreducible k-points) on 4 vCPUs (AMD EPYC).", "Together these used 58 vCPU-minutes."]}}